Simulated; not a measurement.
{"formula": "TeO2", "space_group": "P2_12_12_1", "property": "spin–orbit splittings at the band edges", "method": {"name": "r²SCAN with spin–orbit coupling", "program": "dft", "known_error": "In our tests on 11 semiconductors with no atom heavier than tellurium, r²SCAN's split-off energies were typically 5% under the measured ones (in Carrier and Wei, arXiv:cond-mat/0403409), while its gaps are usually too narrow, and its spin splittings have had only one test against measurement (Sakano et al., arXiv:1205.3005)."}, "notes": ["The bands, and so the gap, were made self-consistent with spin–orbit coupling, with no atom moved.", "Coordinates of k are in the reciprocal axes of the conventional cell.", "The remaining notes are on the crystal's structure and ground state.", "The gap in r²SCAN is typically 20 to 30% too narrow, by our tests.", "With spin–orbit coupling a gap in r²SCAN is usually too narrow, so it needn't be nearer the real one than the gap without."], "values": {"r²SCAN_gap_without_the_coupling_eV": 3.49, "r²SCAN_gap_with_the_coupling_eV": 3.36, "valence_top_at": "near k = (0.11, 0, 0)", "conduction_bottom_at": "near k = (0.36, 0.32, 0)", "valence_spin_splitting_meV": 3, "conduction_spin_splitting_meV": 130}, "measured": ["Measured on TeO2 (P43212): band gap 3.69 eV (powder, 295 K, diffuse reflectance).", "Measured on TeO2 (P41212): band gap 3.58 eV (powder, 295 K, diffuse reflectance).", "Measured on TeO2 (P41212): optical gap 3.5 eV."], "structure": {"cell": {"a": 4.433, "b": 4.884, "c": 8.785}, "sites": [["Te", "4a", 0.1186, 0.0322, 0.3975], ["O", "4a", 0.1709, 0.2465, 0.2246], ["O", "4a", 0.2253, 0.3572, 0.5397]], "relaxed_in": "r²SCAN", "starting_structure": "a measured one from the Crystallography Open Database"}, "ground_state": {"method": "r²SCAN", "program": "dft", "energy_above_hull_meV_per_atom": 0, "magnetic_order": "none"}, "notes_on_the_results": {"notes": ["Without the coupling, neither edge is a threefold level that lies clear of the other bands, so no split-off energy is given.", "Spins at the valence edge: the band's two branches lie 2.6 meV apart. The edge lies 0.162 Å⁻¹ from Γ, where time reversal makes them meet, and 7.3 meV higher than the band there. That is more than the splitting, so the edge has been moved by something else, and no Rashba coefficient describes it. Close to Γ the band's branches part by 2αk, with α of 0.05 eV Å along [0 0 1] and next to nothing across it, which doesn't count as the edge's.", "Spins at the conduction edge: the band's two branches lie 133 meV apart. The edge is a valley away from the k-points at which time reversal makes them meet, so it has no Rashba coefficient."]}, "run_times": {"this_property": ["r²SCAN+SOC single point with band energies (12 atoms, 48 k-points, with a search for the band edges): 4.8 min on 16 vCPUs (Intel Xeon)."]}}